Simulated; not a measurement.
{"formula": "CaAc2VO6", "space_group": "P2_1/c", "property": "relaxed structure and formation energy", "method": {"name": "r²SCAN+U (U = 1 eV on V)", "program": "dft", "known_error": "On oxides and halides with a U in our tests, it missed measured formation enthalpies by 0.03 eV per atom and volumes by 1% on average."}, "notes": ["A learned potential took the relaxation's first steps, and DFT finished it. No distortion of lower symmetry was looked for, except any that an order of spins or orbitals brings, so the crystal may be unstable against one.", "The values with spin–orbit coupling rest on a further run, with no atom moved and the spins started along c. All the others leave it out.", "The hull is built from a list of measured and predicted phases of these elements, in the same method. Most of those were relaxed by a learned potential and then loosely by DFT, which in a few left the potential's cell as it was.", "The energies of the metals with a U, and of O₂, F₂ and Cl₂, each have a shift that is fitted to measured formation enthalpies.", "A label such as O1 counts that element's sites, in the structure's order.", "The formation energy is relative to fcc Ca, fcc Ac, V's fitted energy and O₂'s fitted energy.", "Our list of phases has no other structure of this formula, so none was compared.", "Actinium has no stable isotope, so this crystal is radioactive.", "Its gap is called direct or indirect in the zone of the magnetic cell, which is twice as large as the crystal's primitive cell and folds its bands.", "In our tests on six oxides and oxyhalides of Ti or V with one d electron, the gap in r²SCAN with a U was 0.1 to 0.7 eV too narrow in three, but about 0.8 too wide in the three whose measured gaps are only 0.1 to 0.2 eV.", "r²SCAN+U can choose the wrong magnetic order, or give one to a crystal that really has none.", "A U can give moments to a compound with one d electron that really has none, as it does the metal SrVO₃, and VO₂, whose ions really pair."], "caution": "Some of these results are doubtful; see the notes after them.", "values": {"formation_energy_eV_per_atom": -3.359, "energy_above_hull_meV_per_atom": 3, "band_gap_eV": 1.24, "gap_is_direct": false, "least_direct_gap_eV": 1.25, "density_g_per_cm3": 7.63, "volume_Å3_per_atom": 13.96, "magnetic_order": "antiferromagnetic", "kind_of_order_is_decided_in_this_method": true, "net_moment_μB_per_formula_unit": 0.0, "formation_energy_with_spin_orbit_eV_per_atom": -3.356, "band_gap_with_spin_orbit_eV": 1.23, "dimensions_of_bonding": 3, "is_polar": false, "nearest_neighbours_Å": {"V–O": 1.89, "Ca–O": 2.27, "Ac–O": 2.51}, "neighbours": {"Ca": "6 O (2 at 2.27 and 4 at 2.28 Å) [CaO₆ octahedron]", "Ac": "8 O at 2.51 to 2.94 Å [2 more O at 3.36 Å]", "V": "6 O (2 at 1.89, 2 at 1.98 and 2 at 2.00 Å) [VO₆ octahedron]", "O1": "1 V at 1.89 Å, 1 Ca at 2.28 Å and 2 Ac at 2.54 and 2.67 Å", "O2": "1 V at 1.98 Å, 1 Ca at 2.27 Å and 3 Ac (1 at 2.52, 1 at 2.73 and 1 at 2.94 Å)", "O3": "1 V at 2.00 Å, 1 Ca at 2.28 Å and 3 Ac (1 at 2.51, 1 at 2.72 and 1 at 2.93 Å)"}, "shortest_distances_of_other_pairs_Å": {"Ac–V": 3.4, "Ca–Ac": 3.4}, "lowest_mixture_of_other_formulas": [{"formula": "AcVO4", "space_group": "I4_1/amd", "share_of_atoms": 0.3, "formation_energy_eV_per_atom": -3.22, "structure_is_by_analogy": true}, {"formula": "Ac2O3", "space_group": "P-3m1", "share_of_atoms": 0.25, "formation_energy_eV_per_atom": -3.688, "structure_is_from": "the Materials Project"}, {"formula": "AcVO3", "space_group": "Pnma", "share_of_atoms": 0.25, "formation_energy_eV_per_atom": -3.262, "structure_is_by_analogy": true}, {"formula": "CaO", "space_group": "Fm-3m", "share_of_atoms": 0.2, "formation_energy_eV_per_atom": -3.293, "structure_is_from": "the Materials Project"}], "energy_above_that_mixture_meV_per_atom": 3}, "structure": {"cell": {"a": 5.838, "b": 5.909, "c": 9.945, "beta": 125.54}, "sites": [["Ca", "2a", 0, 0, 0], ["Ac", "4e", 0.2623, 0.0382, 0.7503], ["V", "2d", 0.5, 0, 0.5], ["O", "4e", 0.1928, 0.021, 0.2759], ["O", "4e", 0.2765, 0.6985, 0.0441], ["O", "4e", 0.3543, 0.2299, 0.0498]], "relaxed_in": "r²SCAN+U (U = 1 eV on V)", "before_relaxation": {"source": "a calculated one from the Alexandria database", "space_group": "P2_1/c", "cell": {"a": 5.864, "b": 5.994, "c": 10.035, "beta": 125.4}, "sites": [["Ca", "2a", 0, 0, 0], ["Ac", "4e", 0.2637, 0.0445, 0.7497], ["V", "2d", 0.5, 0, 0.5], ["O", "4e", 0.1854, 0.0272, 0.2752], ["O", "4e", 0.2736, 0.694, 0.0465], ["O", "4e", 0.363, 0.226, 0.0542]]}}, "notes_on_the_results": {"notes": ["Through its 6 O, Ca shares faces with 2 Ac, edges with 4 Ac, and corners with 2 Ac and 6 V. Through its 8 O, Ac shares faces with 1 Ca and 1 V, edges with 2 Ca, 4 Ac and 2 V, and corners with 1 Ca, 6 Ac and 1 V. Through its 6 O, V shares faces with 2 Ac, edges with 4 Ac, and corners with 6 Ca and 2 Ac.", "Occupations of the d shells' natural orbitals, out of 1 for each spin, with U = 1 eV on V: V, majority 0.98, 0.37, 0.30, 0.20 × 2 and minority 0.32, 0.29, 0.17, 0.16, 0.12.", "The electrons with a U may settle in several states, and this is the lowest that a search found in this cell."]}, "run_times": {"relaxation_and_ground_state": ["The learned potential PET-OMat, first guess at the structure, which DFT may not use (20 atoms): 9 s on 4 vCPUs (Intel Xeon).", "r²SCAN+U single point, 6 runs (20 atoms): from 24 s (36 k-points, light settings) to 99 s (36 k-points, spin-polarised) on 4 vCPUs (Intel Xeon), summing to 6.9 min.", "r²SCAN+U single point, 12 runs (spin-polarised): from 15 s (40 atoms, 12 k-points, light settings) to 1.8 min (20 atoms, 150 k-points) on 16 vCPUs, summing to 11 min.", "r²SCAN+U search for the lowest filling of the orbitals, 2 runs (spin-polarised, light settings): 52 s (40 atoms, 4 k-points) and 97 s (20 atoms, 8 k-points) on 4 vCPUs (Intel Xeon).", "r²SCAN+U relaxation (20 atoms, 36 k-points, spin-polarised, 9 steps): 3.0 min on 16 vCPUs (Intel Xeon).", "r²SCAN+U single point with band energies, 3 runs (40 atoms, spin-polarised): from 83 s (18 k-points, bands at 12 k-points) to 6.9 min (75 k-points, bands at 79 k-points) on 16 vCPUs (Intel Xeon), summing to 11 min.", "r²SCAN+U+SOC single point with band energies (40 atoms, 18 k-points, bands at 12 k-points): 26 min on 16 vCPUs (Intel Xeon).", "Together these used 14 vCPU-hours."]}}